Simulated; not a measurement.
{"formula": "NbIr6Al5", "space_group": "Immm", "property": "electric field gradients and quadrupole couplings", "method": {"name": "r²SCAN", "program": "dft", "known_error": "These runs use's own PAW data, which differ from the ground state's."}, "notes": ["The gradients are for atoms at rest. Vzz is the tensor's principal value of largest size. A coupling is the size of eQVzz/h, for the isotope's tabulated quadrupole moment Q (Stone, IAEA, INDC(NDS)-0833, 2021). A site's number counts its element's sites in the structure's order.", "Spin–orbit coupling is left out, which can move the gradients at and beside Ir. In our tests it moved some heavy elements' by next to nothing, and Bi's in Bi₂Se₃ by over half."], "caution": "Some of these results are doubtful; see the notes after them.", "structure": {"cell": {"a": 4.128, "b": 6.603, "c": 12.385}, "sites": [["Nb", "2a", 0, 0, 0], ["Ir", "4h", 0, 0.239, 0.5], ["Ir", "8l", 0, 0.2545, 0.1674], ["Al", "2d", 0.5, 0, 0.5], ["Al", "4i", 0, 0, 0.3317], ["Al", "4j", 0.5, 0, 0.1677]], "relaxed_in": "r²SCAN", "starting_structure": "a calculated one from the Alexandria database"}, "values": {"sites": {"Nb": {"Vzz_1e21_V_per_m2": 1.69, "asymmetry": 0.68, "isotope": "93Nb", "quadrupole_coupling_size_MHz": 13.0, "highest_NQR_line_MHz": 2.09}, "Ir1": {"Vzz_1e21_V_per_m2": -9.73, "asymmetry": 0.97, "isotope": "191Ir", "quadrupole_coupling_size_MHz": 192, "highest_NQR_line_MHz": 110}, "Ir2": {"Vzz_1e21_V_per_m2": 15.8, "asymmetry": 0.17, "Vzz_axis": "at 47° to its shortest bond (to Al)", "isotope": "191Ir", "quadrupole_coupling_size_MHz": 312, "highest_NQR_line_MHz": 157}, "Al1": {"Vzz_1e21_V_per_m2": -0.87, "asymmetry": 0.97, "isotope": "27Al", "quadrupole_coupling_size_MHz": 3.09, "highest_NQR_line_MHz": 0.822}, "Al2": {"Vzz_1e21_V_per_m2": -0.34, "asymmetry": 0.42, "isotope": "27Al", "quadrupole_coupling_size_MHz": 1.2, "highest_NQR_line_MHz": 0.347}, "Al3": {"Vzz_1e21_V_per_m2": -0.25, "asymmetry": 0.78, "isotope": "27Al", "quadrupole_coupling_size_MHz": 0.894, "highest_NQR_line_MHz": 0.245}}}, "ground_state": {"method": "r²SCAN", "program": "dft", "energy_above_hull_meV_per_atom": 93, "magnetic_order": "none"}, "notes_on_the_results": {"notes": ["By Löwdin's projections in the DFT code, Ir1's d orbitals hold 8.10 electrons, and dxy + dx²−y² − (dxz + dyz)/2 − dz² is +0.07, with z along the axis of Vzz; Ir2's d orbitals hold 8.15 electrons, and dxy + dx²−y² − (dxz + dyz)/2 − dz² is −0.08, with z along the axis of Vzz. These counts move charge from anions to cations, so they compare only between sites with like neighbours, and to about 0.03 electron. A positive imbalance makes Vzz more positive, but uneven p orbitals, which aren't counted, often outweigh it.", "The gradient at Ir1 and Ir2 is less sure than the known error says.", "At Nb, Al1, Al2 and Al3, a coarser mesh of k-points may change the gradient by up to a quarter, or by 0.04 × 10²¹ V/m² where it is small.", "Where the asymmetry is near 1, Vzz's sign and axis say little."]}, "run_times": {"this_property": ["r²SCAN single point with electric field gradients (12 atoms, 1,080 k-points): 36 s on 4 vCPUs (Intel Xeon).", "r²SCAN single point with electric field gradients on a coarser k-mesh as a check (12 atoms, 480 k-points): 46 s on 4 vCPUs (Intel Xeon).", "r²SCAN single point (12 atoms, 480 k-points): 37 s on 4 vCPUs (Intel Xeon).", "Together these used 7.9 vCPU-minutes."]}}